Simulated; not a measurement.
{"material": "amorphous SiO₂/largely crystalline HfO₂ with an oxide layer of 75% Ge and 25% Gd", "family": "dipole layers between amorphous silica and largely crystalline hafnia", "design": {"dopant": "Gd", "codopant": "Ge", "share": 75}, "added_cations_1e14_per_cm2": {"Gd": 1.81, "Ge": 5.44}, "method": "Learned potentials made this structure. NEP89 quenched the two films, and PET-MAD relaxed them, and then, with every mass set to 25 u, melted the middle of the stack at 5000 K, held it at 3200 K for 4.5 ps, cooled it to 1400 K in 9 ps and then to 100 K, and relaxed it. r²SCAN in VASP at 420 eV (PAW, Γ point, dipole correction) then relaxed it for up to 12 steps, towards 0.12 eV/Å. Atoms tagged 0 stayed where the potentials put them, and those tagged 2 moved as one body. A threshold shift is the vacuum step of a blank, which is the same stack with a layer of HfO₂, less this stack's. The learned potential is poor for open 4f shells, so it melted Y in place of Gd, and only the DFT relaxation tells the two apart. There Gd is trivalent, with its 4f electrons held in the core, so their levels are left out of the gap. Our DFT code has no PAW file of Eu, Gd or Yb with 4f in the core, so VASP calculated these cells. The undoped ones are our DFT code's.", "check_against_measurements": "This method missed its check: for six elements, differences between mean shifts were 0.32 V off, where 0.25 was allowed and predicting no change gives 0.44. That supports a large change's direction, and not its size. The other quantities are unchecked. Measured with Gd alone, in other stacks: about −0.35 V from a cap of unknown dose, though +0.11 V without the gate's silicon overlayer (Caraveo-Frescas et al., Applied Physics Letters, 2012). No measured shift was compared for Ge.", "limits": "There is no silicon channel, gate metal or fixed charge, and the layer was put at the interface by hand. The potentials have no explicit long-range electrostatics. PET-MAD's energies favour large dipoles more than r²SCAN's do, so it probably exaggerates differences between layers. The slab's free faces can set its gap. The melt's height is fixed by an assumed volume for each oxide, which the added thickness mostly repeats.", "note": "This is one small glass. Its step scatters from glass to glass by 0.6 to 1.2 V, depending on the layer, so only the mean of many is a prediction. A state's shares are of its weight inside VASP's PAW spheres, and another division would give other shares.", "zero_of_the_shifts": "The blank only adds HfO₂ to HfO₂, which should shift nothing, yet its vacuum step lies 0.26 ± 0.05 V from that of the stack with no layer, for an unknown cause. So the zero of these shifts is unsure by about that much, and those from the blank were mostly more negative than the measured ones. This layer's mean shift is negative from the blank and positive from the stack with no layer, so the calculation doesn't show which way it moves a threshold.", "threshold_shift_of_all_cells_V": {"mean": -0.176, "standard_error": 0.08, "cells": 125, "mean_from_the_stack_with_no_layer": 0.092}, "r2SCAN": {"vacuum_step_hafnia_less_silica_eV": -1.511, "slab_gap_eV": 4.162, "highest_filled_state_shares": {"O": 0.95, "Si": 0.0, "Hf": 0.05, "Ge": 0.0, "Gd": 0.0}, "lowest_empty_state_shares": {"O": 0.44, "Si": 0.04, "Hf": 0.19, "Ge": 0.28, "Gd": 0.05}, "threshold_shift_V": -0.149, "largest_force_left_eV_per_angstrom": 0.07, "dopants": {"Gd": {"effective_coordination_number": 5.44, "oxygen_bond_angstrom": 2.296, "share_of_its_oxygens_on_Si": 0.09, "share_of_its_oxygens_on_Hf": 0.91}, "Ge": {"effective_coordination_number": 4.1, "oxygen_bond_angstrom": 1.774, "share_of_its_oxygens_on_Si": 0.33, "share_of_its_oxygens_on_Hf": 0.58}}, "Si_O_Si_bridges": 42, "oxygens_on_one_Si": 12, "O_O_bonds": 0}, "structure_from_the_learned_potentials": {"cell_angstrom": [10.5, 10.5, 29.0], "elements": "O O O O O O Si O O O O Si O Si O O O O O O Si Si O O O Si O O Si Si O O Si O O O Si Si O O O Si O Si O Si O O O O O Si Si Si O O Si Si O Si O Si O Si O O O Si O O O Si O Hf Hf O O Hf O Hf Hf O O Hf O O Hf O O O O O Hf Hf Hf O O O O O O Hf O Hf O O O Hf O Hf O Hf Hf Hf O O Hf O O O O O O Hf O O O O O O O O Hf O O O Hf Hf O O Hf Hf O O Ge Gd O O Gd O Ge O O Ge O O O O O O Ge Ge O O O Ge O", "tags": "01110010100100101010101110010100001011001011010001100111001001001101110112221122112222222111111122212222122211122111112121111222112112212122211111111111111111111111111", "positions_angstrom": [[5.513, 0.102, 5.508], [10.092, 0.766, 9.996], [9.474, 4.664, 11.76], [6.026, 6.851, 10.408], [1.048, 9.253, 6.271], [4.401, 6.578, 8.396], [4.292, 3.749, 9.627], [0.268, 1.223, 5.467], [6.1, 4.461, 12.053], [9.171, 1.807, 7.453], [7.974, 6.078, 5.338], [5.46, 2.932, 12.135], [6.774, 4.021, 6.317], [9.333, 6.546, 8.08], [8.033, 10.163, 12.252], [2.059, 8.61, 8.585], [0.051, 7.01, 11.614], [5.366, 3.629, 8.398], [9.036, 6.447, 9.678], [2.837, 3.448, 8.958], [5.128, 7.695, 9.338], [8.251, 4.642, 6.117], [4.175, 5.108, 10.563], [8.12, 6.8, 12.358], [4.505, 2.766, 13.44], [6.03, 10.327, 8.522], [4.247, 4.987, 6.354], [6.428, 0.088, 10.092], [10.263, 1.562, 8.605], [2.57, 8.758, 10.112], [8.074, 7.434, 7.526], [4.642, 2.486, 6.099], [9.298, 1.867, 5.833], [9.106, 3.44, 5.395], [0.309, 0.686, 12.481], [2.879, 0.58, 6.007], [6.517, 0.137, 11.745], [1.444, 6.196, 11.382], [4.71, 0.629, 7.981], [7.489, 8.835, 5.412], [6.536, 1.718, 12.206], [4.408, 0.924, 6.391], [2.395, 7.413, 11.015], [0.404, 1.466, 13.889], [7.22, 0.104, 7.468], [5.318, 5.838, 11.531], [5.75, 8.758, 8.285], [9.016, 5.047, 7.506], [2.831, 7.26, 6.451], [1.552, 2.334, 10.941], [1.928, 10.107, 10.736], [1.318, 0.357, 6.387], [1.547, 7.996, 7.178], [1.459, 3.523, 9.795], [1.625, 5.276, 12.731], [1.293, 5.084, 10.206], [7.268, 7.373, 6.092], [4.265, 6.544, 6.774], [9.243, 8.469, 14.148], [5.257, 3.793, 6.786], [1.049, 0.831, 7.924], [8.606, 6.992, 13.915], [5.643, 7.14, 6.132], [7.098, 10.354, 5.856], [4.669, 2.633, 10.739], [4.172, 8.768, 10.121], [0.276, 7.023, 7.46], [0.893, 0.828, 11.001], [4.891, 6.78, 12.758], [0.18, 3.105, 8.934], [8.124, 0.929, 5.195], [9.187, 6.217, 11.257], [4.188, 3.078, 18.733], [0.418, 1.874, 23.375], [0.418, 7.129, 23.373], [5.671, 3.027, 23.796], [9.08, 1.81, 19.56], [2.934, 6.784, 16.146], [9.172, 8.279, 23.798], [9.169, 9.714, 22.269], [2.235, 3.384, 18.205], [9.174, 9.83, 20.101], [2.163, 8.276, 23.799], [7.418, 7.13, 23.378], [7.418, 0.625, 21.788], [3.917, 0.625, 21.786], [2.168, 4.463, 22.276], [5.669, 8.278, 23.805], [9.169, 5.836, 23.746], [7.465, 4.23, 18.434], [0.526, 2.168, 17.9], [9.303, 4.264, 16.312], [3.803, 5.939, 19.618], [0.392, 0.764, 19.565], [4.605, 8.432, 13.952], [1.941, 7.253, 19.57], [7.422, 3.351, 21.982], [3.918, 5.876, 21.791], [0.421, 5.868, 21.793], [7.203, 10.254, 14.995], [0.42, 3.342, 21.984], [3.918, 7.127, 23.377], [5.665, 0.587, 23.743], [2.167, 9.712, 22.268], [7.178, 6.919, 17.826], [0.418, 8.592, 21.975], [2.171, 5.834, 23.748], [5.67, 4.467, 22.272], [2.195, 1.896, 19.693], [4.166, 1.123, 19.685], [5.643, 5.185, 20.071], [5.668, 9.715, 22.274], [9.172, 4.465, 22.275], [7.552, 5.809, 19.613], [4.368, 7.777, 19.155], [10.14, 7.127, 16.856], [5.917, 3.232, 17.644], [3.29, 5.397, 17.736], [2.166, 3.024, 23.804], [6.129, 1.871, 19.217], [3.919, 3.35, 21.987], [0.502, 4.773, 18.102], [2.147, 4.672, 20.124], [3.918, 1.648, 14.95], [1.553, 5.41, 15.639], [9.167, 0.584, 23.742], [3.919, 8.598, 21.988], [0.418, 0.618, 21.79], [9.25, 4.598, 20.101], [0.334, 10.031, 17.969], [7.417, 5.877, 21.794], [4.003, 10.208, 14.987], [7.447, 0.476, 19.721], [9.169, 3.026, 23.801], [5.666, 5.836, 23.746], [7.879, 2.198, 17.004], [7.419, 1.881, 23.371], [0.418, 6.007, 19.743], [7.417, 8.598, 21.987], [2.167, 0.582, 23.74], [3.917, 1.877, 23.372], [9.314, 3.319, 18.139], [2.11, 9.814, 20.156], [2.926, 2.288, 16.575], [7.122, 0.733, 16.439], [9.138, 8.572, 18.045], [2.836, 7.786, 14.416], [5.644, 10.112, 20.218], [1.959, 0.043, 16.606], [7.466, 10.121, 17.77], [2.914, 8.744, 18.939], [9.774, 5.854, 14.255], [5.573, 1.637, 16.279], [6.394, 6.4, 16.328], [5.444, 9.732, 12.552], [3.576, 10.394, 18.212], [2.395, 8.374, 17.206], [7.39, 6.798, 14.934], [4.975, 7.352, 15.791], [9.692, 0.693, 14.696], [0.046, 4.637, 13.178], [10.459, 5.529, 16.316], [5.792, 4.778, 16.367], [1.814, 1.154, 14.58], [0.101, 3.053, 13.821], [8.584, 10.067, 13.893], [9.209, 7.094, 19.624]]}, "structure_after_r2SCAN": {"cell_angstrom": [10.5, 10.5, 29.0], "elements": "O O O O O O Si O O O O Si O Si O O O O O O Si Si O O O Si O O Si Si O O Si O O O Si Si O O O Si O Si O Si O O O O O Si Si Si O O Si Si O Si O Si O Si O O O Si O O O Si O Hf Hf O O Hf O Hf Hf O O Hf O O Hf O O O O O Hf Hf Hf O O O O O O Hf O Hf O O O Hf O Hf O Hf Hf Hf O O Hf O O O O O O Hf O O O O O O O O Hf O O O Hf Hf O O Hf Hf O O Ge Gd O O Gd O Ge O O Ge O O O O O O Ge Ge O O O Ge O", "tags": "01110010100100101010101110010100001011001011010001100111001001001101110112221122112222222111111122212222122211122111112121111222112112212122211111111111111111111111111", "positions_angstrom": [[5.513, 0.102, 5.508], [10.077, 0.745, 9.976], [9.466, 4.647, 11.71], [6.031, 6.831, 10.391], [1.048, 9.253, 6.271], [4.401, 6.578, 8.396], [4.295, 3.727, 9.622], [0.268, 1.223, 5.467], [6.13, 4.434, 12.016], [9.171, 1.807, 7.453], [7.974, 6.078, 5.338], [5.479, 2.912, 12.109], [6.774, 4.021, 6.317], [9.333, 6.546, 8.08], [8.037, 10.118, 12.189], [2.059, 8.61, 8.585], [0.054, 6.988, 11.613], [5.366, 3.629, 8.398], [9.038, 6.455, 9.667], [2.837, 3.448, 8.958], [5.134, 7.69, 9.336], [8.251, 4.642, 6.117], [4.18, 5.082, 10.562], [8.107, 6.788, 12.318], [4.496, 2.774, 13.392], [6.03, 10.327, 8.522], [4.247, 4.987, 6.354], [6.429, 0.094, 10.079], [10.263, 1.562, 8.605], [2.576, 8.748, 10.108], [8.074, 7.434, 7.526], [4.642, 2.486, 6.099], [9.298, 1.867, 5.833], [9.106, 3.44, 5.395], [0.239, 0.643, 12.433], [2.879, 0.58, 6.007], [6.517, 0.115, 11.723], [1.45, 6.18, 11.369], [4.71, 0.629, 7.981], [7.489, 8.835, 5.412], [6.546, 1.691, 12.206], [4.408, 0.924, 6.391], [2.395, 7.402, 11.004], [0.367, 1.433, 13.829], [7.22, 0.104, 7.468], [5.334, 5.808, 11.513], [5.75, 8.758, 8.285], [9.016, 5.047, 7.506], [2.831, 7.26, 6.451], [1.539, 2.312, 10.93], [1.925, 10.091, 10.741], [1.318, 0.357, 6.387], [1.547, 7.996, 7.178], [1.457, 3.516, 9.791], [1.623, 5.229, 12.696], [1.292, 5.079, 10.184], [7.268, 7.373, 6.092], [4.265, 6.544, 6.774], [9.247, 8.431, 14.121], [5.257, 3.793, 6.786], [1.049, 0.831, 7.924], [8.59, 6.963, 13.873], [5.643, 7.14, 6.132], [7.098, 10.354, 5.856], [4.682, 2.601, 10.719], [4.178, 8.759, 10.123], [0.276, 7.023, 7.46], [0.878, 0.804, 10.977], [4.898, 6.747, 12.738], [0.179, 3.102, 8.929], [8.124, 0.929, 5.195], [9.186, 6.207, 11.236], [4.135, 3.001, 18.602], [0.379, 1.801, 23.188], [0.38, 7.056, 23.186], [5.632, 2.954, 23.61], [9.035, 1.722, 19.397], [2.871, 6.68, 15.99], [9.133, 8.205, 23.611], [9.13, 9.641, 22.082], [2.192, 3.291, 18.06], [9.115, 9.758, 19.939], [2.125, 8.203, 23.612], [7.379, 7.057, 23.191], [7.379, 0.552, 21.602], [3.879, 0.551, 21.6], [2.13, 4.39, 22.09], [5.63, 8.205, 23.619], [9.13, 5.763, 23.56], [7.436, 4.148, 18.3], [0.478, 2.087, 17.767], [9.237, 4.175, 16.185], [3.766, 5.836, 19.455], [0.347, 0.683, 19.399], [4.559, 8.411, 13.89], [1.924, 7.15, 19.446], [7.383, 3.278, 21.795], [3.88, 5.803, 21.604], [0.383, 5.794, 21.607], [7.165, 10.206, 14.877], [0.381, 3.268, 21.797], [3.879, 7.054, 23.191], [5.627, 0.514, 23.556], [2.129, 9.639, 22.081], [7.114, 6.841, 17.724], [0.38, 8.518, 21.788], [2.132, 5.761, 23.561], [5.631, 4.394, 22.085], [2.156, 1.79, 19.52], [4.122, 1.033, 19.517], [5.607, 5.077, 19.898], [5.629, 9.642, 22.087], [9.133, 4.392, 22.088], [7.52, 5.72, 19.462], [4.348, 7.657, 18.993], [10.173, 7.019, 16.772], [5.872, 3.174, 17.542], [3.238, 5.31, 17.575], [2.128, 2.95, 23.618], [6.079, 1.797, 19.078], [3.88, 3.277, 21.8], [0.468, 4.67, 17.949], [2.106, 4.589, 19.955], [3.869, 1.61, 14.837], [1.516, 5.287, 15.476], [9.129, 0.511, 23.555], [3.881, 8.525, 21.802], [0.379, 0.544, 21.603], [9.232, 4.516, 19.934], [0.288, 9.942, 17.829], [7.379, 5.804, 21.607], [3.973, 10.167, 14.896], [7.398, 0.411, 19.559], [9.13, 2.953, 23.615], [5.628, 5.763, 23.559], [7.817, 2.133, 16.892], [7.38, 1.808, 23.184], [0.383, 5.93, 19.569], [7.379, 8.525, 21.8], [2.128, 0.509, 23.553], [3.879, 1.804, 23.186], [9.27, 3.23, 18.003], [2.073, 9.725, 19.986], [2.89, 2.229, 16.452], [7.04, 0.681, 16.321], [9.077, 8.492, 17.89], [2.785, 7.767, 14.315], [5.605, 10.038, 20.052], [1.928, -0.088, 16.435], [7.375, 10.05, 17.631], [2.894, 8.637, 18.788], [9.743, 5.815, 14.204], [5.509, 1.603, 16.16], [6.324, 6.338, 16.227], [5.439, 9.706, 12.515], [3.56, 10.289, 18.054], [2.352, 8.248, 17.07], [7.365, 6.79, 14.883], [4.906, 7.286, 15.69], [9.702, 0.625, 14.672], [0.034, 4.598, 13.132], [10.427, 5.418, 16.192], [5.738, 4.713, 16.26], [1.813, 1.135, 14.439], [0.035, 3.008, 13.762], [8.585, 10.024, 13.829], [9.17, 6.995, 19.476]]}, "run_times": ["melt and quench of 2 cells with the learned potential PET-MAD, 64 runs (167 atoms): 2,115 to 6,260 s each on 4 vCPUs (AMD EPYC, Intel Xeon).", "r²SCAN relaxation in VASP, 127 runs (167 atoms): 898 to 16,058 s each on 16 vCPUs (AMD EPYC, Intel Xeon).", "HSE06 single point in VASP, 4 runs (167 atoms): 1,691 to 2,529 s each on 16 vCPUs (AMD EPYC).", "r²SCAN relaxation in VASP, with no result as it passed its time limit: 24,004 s on 16 vCPUs (AMD EPYC)."]}